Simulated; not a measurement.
{"material": "amorphous SiO₂/largely crystalline HfO₂ with an oxide layer of 75% Ce and 25% Ac", "family": "dipole layers between amorphous silica and largely crystalline hafnia", "design": {"dopant": "Ac", "codopant": "Ce", "share": 75}, "added_cations_1e14_per_cm2": {"Ac": 1.81, "Ce": 5.44}, "method": "Learned potentials made this structure. NEP89 quenched the two films, and PET-MAD relaxed them, and then, with every mass set to 25 u, melted the middle of the stack at 5000 K, held it at 3200 K for 4.5 ps, cooled it to 1400 K in 9 ps and then to 100 K, and relaxed it. r²SCAN at 500 eV (PAW, Γ point, dipole correction) then relaxed it for up to 12 steps, towards 0.12 eV/Å. Atoms tagged 0 stayed where the potentials put them, and those tagged 2 moved as one body. The undoped stacks' and crystalline oxides' values were calculated beforehand in the DFT code, with the same PAW files. A threshold shift is the vacuum step of a blank, which is the same stack with a layer of HfO₂, less this stack's.", "check_against_measurements": "This method missed its check: for six elements, differences between mean shifts were 0.32 V off, where 0.25 was allowed and predicting no change gives 0.44. That supports a large change's direction, and not its size. The other quantities are unchecked. No measured shift was compared for Ac. No measured shift was compared for Ce.", "limits": "There is no silicon channel, gate metal or fixed charge, and the layer was put at the interface by hand. The potentials have no explicit long-range electrostatics. PET-MAD's energies favour large dipoles more than r²SCAN's do, so it probably exaggerates differences between layers. The slab's free faces can set its gap. The melt's height is fixed by an assumed volume for each oxide, which the added thickness mostly repeats.", "note": "This is one small glass. Its step scatters from glass to glass by 0.6 to 1.2 V, depending on the layer, so only the mean of many is a prediction. A state's shares are as the DFT code divides it among the atoms, and another division would give other shares.", "zero_of_the_shifts": "The blank only adds HfO₂ to HfO₂, which should shift nothing, yet its vacuum step lies 0.26 ± 0.05 V from that of the stack with no layer, for an unknown cause. So the zero of these shifts is unsure by about that much, and those from the blank were mostly more negative than the measured ones.", "threshold_shift_of_all_cells_V": {"mean": -0.595, "standard_error": 0.069, "cells": 121, "mean_from_the_stack_with_no_layer": -0.328}, "r2SCAN": {"vacuum_step_hafnia_less_silica_eV": -1.774, "slab_gap_eV": 1.185, "highest_filled_state_shares": {"O": 0.93, "Si": 0.04, "Hf": 0.0, "Ce": 0.0, "Ac": 0.03}, "lowest_empty_state_shares": {"O": 0.04, "Si": 0.0, "Hf": 0.0, "Ce": 0.96, "Ac": 0.0}, "threshold_shift_V": 0.408, "largest_force_left_eV_per_angstrom": 0.198, "dopants": {"Ac": {"effective_coordination_number": 5.66, "oxygen_bond_angstrom": 2.505, "share_of_its_oxygens_on_Si": 0.73, "share_of_its_oxygens_on_Hf": 0.27}, "Ce": {"effective_coordination_number": 5.77, "oxygen_bond_angstrom": 2.265, "share_of_its_oxygens_on_Si": 0.53, "share_of_its_oxygens_on_Hf": 0.5}}, "Si_O_Si_bridges": 37, "oxygens_on_one_Si": 22, "O_O_bonds": 0}, "structure_from_the_learned_potentials": {"cell_angstrom": [10.5, 10.5, 30.0], "elements": "O O O O O Si Si O Si Si Si Si O O O O O O Si O O O Si O Si Si O Si Si O O O O O O Si O O O O Si O O O O Si Si Si O O O Si Si Si O O O O O O O Si O O O Si O O Si Si O O Hf O O O Hf Hf O O O O Hf O O Hf O O Hf O Hf O O O Hf O O O O O Hf Hf O O O O O O O Hf O O O O O O O Hf Hf Hf Hf O O O O O Hf O O Hf Hf O O Hf Hf O O Hf Hf O Hf Hf O O O O O O Ce Ce O Ce O Ce O O O Ac O O Ac O Ce O O O Ce", "tags": "00011101110100101100001110110011101000110001010010101100001001111000111112211211212111211122221112222112222221121112112221112222221211211211122111111111111111111111111", "positions_angstrom": [[0.65, 7.372, 8.809], [7.923, 1.244, 9.038], [8.606, 9.774, 6.025], [1.922, 6.184, 13.86], [2.46, 0.758, 11.542], [7.466, 7.18, 10.168], [7.054, 9.508, 6.467], [6.495, 8.416, 10.562], [7.765, 2.878, 9.357], [6.616, 7.402, 15.999], [3.577, 5.791, 7.4], [8.243, 9.114, 17.736], [9.646, 9.429, 8.332], [1.666, 3.479, 5.473], [8.995, 7.637, 10.307], [0.365, 2.667, 7.571], [1.476, 0.789, 14.644], [0.758, 4.683, 10.122], [6.63, 6.561, 7.203], [2.725, 1.775, 7.094], [2.504, 6.864, 6.801], [7.392, 6.573, 8.647], [1.716, 6.915, 15.354], [0.496, 2.238, 10.948], [9.194, 3.741, 13.583], [6.426, 0.661, 8.775], [5.763, 0.381, 10.219], [10.28, 3.726, 10.968], [10.016, 9.482, 6.764], [9.395, 3.806, 5.7], [8.827, 3.371, 10.447], [7.544, 3.939, 13.501], [7.85, 10.24, 12.012], [0.58, 0.2, 6.581], [5.421, 9.911, 12.622], [1.262, 1.297, 7.584], [8.175, 3.65, 8.013], [7.003, 2.709, 5.774], [6.338, 3.288, 10.02], [3.021, 4.976, 11.513], [0.353, 3.848, 6.424], [1.536, 0.612, 9.013], [5.041, 6.431, 7.491], [1.714, 8.544, 15.281], [3.737, 4.37, 6.654], [2.894, 5.014, 13.237], [5.783, 1.675, 6.083], [3.136, 2.977, 6.089], [7.274, 10.156, 16.974], [4.432, 2.27, 5.356], [6.664, 5.784, 16.107], [7.929, 3.869, 6.426], [2.37, 4.541, 10.058], [1.905, 1.586, 10.315], [6.676, 9.743, 8.04], [6.801, 7.912, 6.298], [5.627, 1.62, 7.717], [6.175, 0.134, 5.641], [5.278, 8.08, 16.572], [0.434, 5.36, 7.041], [0.163, 8.031, 6.348], [10.198, 8.466, 9.568], [0.383, 9.274, 10.737], [7.008, 5.98, 11.166], [9.639, 4.348, 15.01], [0.928, 6.899, 7.254], [2.892, 5.455, 8.831], [7.207, 5.324, 6.316], [6.398, 9.847, 11.339], [6.495, 2.886, 14.335], [2.736, 2.944, 9.87], [4.473, 5.253, 13.53], [10.228, 2.533, 18.75], [1.594, 0.072, 22.631], [10.339, 8.178, 24.641], [6.846, 6.338, 20.889], [5.147, 10.049, 17.169], [3.342, 1.489, 23.115], [1.625, 6.514, 19.12], [10.393, 9.256, 20.68], [6.843, 0.119, 24.586], [10.334, 1.246, 21.007], [10.34, 6.738, 23.118], [4.619, 6.238, 18.774], [1.765, 9.032, 18.941], [8.517, 5.243, 20.438], [5.09, 7.852, 22.828], [3.399, 0.524, 17.253], [1.618, 10.458, 20.491], [5.216, 0.065, 15.232], [5.091, 9.325, 24.216], [8.602, 5.324, 22.632], [3.341, 0.12, 24.587], [8.588, 7.85, 22.83], [0.489, 10.032, 15.945], [3.446, 1.21, 20.84], [5.455, 1.063, 18.795], [6.837, 8.178, 24.644], [5.09, 2.604, 22.824], [6.842, 5.368, 24.587], [5.091, 4.075, 24.215], [1.579, 5.11, 20.566], [9.89, 9.162, 17.627], [10.344, 5.369, 24.591], [3.341, 5.37, 24.589], [3.342, 8.18, 24.642], [8.602, 0.072, 22.632], [1.593, 5.322, 22.632], [10.343, 0.118, 24.589], [0.061, 7.823, 19.292], [3.202, 4.012, 20.216], [8.591, 2.601, 22.829], [3.417, 6.472, 21.035], [9.972, 4.489, 12.361], [2.379, 3.555, 13.76], [1.59, 7.85, 22.831], [9.162, 6.385, 18.828], [3.368, 7.761, 19.437], [3.339, 6.74, 23.117], [6.838, 6.739, 23.118], [1.591, 9.325, 24.217], [0.104, 1.4, 16.844], [3.302, 9.191, 20.943], [2.966, 3.425, 16.77], [5.096, 0.076, 22.631], [10.343, 2.928, 24.639], [8.591, 9.324, 24.217], [6.839, 2.929, 24.64], [1.594, 2.601, 22.827], [1.593, 4.074, 24.216], [8.741, 0.039, 20.573], [3.343, 2.928, 24.641], [4.917, 9.056, 19.029], [5.078, 5.104, 20.365], [6.84, 1.491, 23.116], [10.3, 6.515, 21.02], [7.44, 1.631, 14.637], [8.594, 4.074, 24.216], [4.949, 10.419, 20.537], [6.836, 0.979, 20.951], [6.883, 2.543, 19.305], [10.342, 1.488, 23.115], [5.092, 5.325, 22.63], [5.338, 3.741, 18.641], [5.682, 3.364, 15.62], [1.446, 1.501, 19.13], [0.208, 3.938, 17.403], [8.584, 1.352, 19.014], [5.734, 4.477, 11.767], [4.604, 5.041, 16.613], [6.824, 3.82, 20.79], [3.426, 2.273, 18.484], [2.961, 6.315, 16.22], [7.168, 10.061, 14.338], [8.042, 9.081, 19.349], [6.993, 7.952, 14.539], [0.29, 6.558, 16.097], [10.284, 0.157, 12.468], [8.318, 3.904, 18.662], [7.909, 7.697, 16.991], [3.725, 0.955, 13.552], [10.457, 3.972, 20.246], [9.133, 5.44, 16.855], [9.876, 2.29, 13.637], [5.463, 2.628, 13.075], [9.531, 9.831, 14.695], [0.98, 2.863, 15.482]]}, "structure_after_r2SCAN": {"cell_angstrom": [10.5, 10.5, 30.0], "elements": "O O O O O Si Si O Si Si Si Si O O O O O O Si O O O Si O Si Si O Si Si O O O O O O Si O O O O Si O O O O Si Si Si O O O Si Si Si O O O O O O O Si O O O Si O O Si Si O O Hf O O O Hf Hf O O O O Hf O O Hf O O Hf O Hf O O O Hf O O O O O Hf Hf O O O O O O O Hf O O O O O O O Hf Hf Hf Hf O O O O O Hf O O Hf Hf O O Hf Hf O O Hf Hf O Hf Hf O O O O O O Ce Ce O Ce O Ce O O O Ac O O Ac O Ce O O O Ce", "tags": "00011101110100101100001110110011101000110001010010101100001001111000111112211211212111211122221112222112222221121112112221112222221211211211122111111111111111111111111", "positions_angstrom": [[0.65, 7.372, 8.809], [7.923, 1.244, 9.038], [8.606, 9.774, 6.025], [2.033, 5.658, 14.214], [2.543, 0.728, 11.508], [7.517, 7.125, 10.156], [7.054, 9.508, 6.467], [6.448, 8.294, 10.449], [7.785, 2.869, 9.345], [6.902, 6.773, 15.711], [3.577, 5.791, 7.4], [8.45, 8.484, 17.527], [9.646, 9.429, 8.332], [1.666, 3.479, 5.473], [9.017, 7.646, 10.303], [0.365, 2.667, 7.571], [1.634, 0.377, 14.509], [0.773, 4.634, 10.04], [6.63, 6.561, 7.203], [2.725, 1.775, 7.094], [2.504, 6.864, 6.801], [7.392, 6.573, 8.647], [1.918, 6.442, 15.696], [0.534, 2.187, 10.916], [9.465, 3.64, 13.6], [6.426, 0.661, 8.775], [5.795, 0.33, 10.224], [10.329, 3.666, 10.897], [10.016, 9.482, 6.764], [9.395, 3.806, 5.7], [8.839, 3.355, 10.451], [7.814, 3.657, 13.573], [7.913, 10.016, 11.894], [0.58, 0.2, 6.581], [5.51, 9.624, 12.548], [1.262, 1.297, 7.584], [8.175, 3.65, 8.013], [7.003, 2.709, 5.774], [6.359, 3.287, 10.01], [2.948, 4.911, 11.581], [0.353, 3.848, 6.424], [1.536, 0.612, 9.013], [5.041, 6.431, 7.491], [1.886, 8.037, 15.431], [3.737, 4.37, 6.654], [2.991, 4.703, 13.273], [5.783, 1.675, 6.083], [3.136, 2.977, 6.089], [7.477, 9.51, 16.742], [4.432, 2.27, 5.356], [6.912, 5.156, 15.915], [7.929, 3.869, 6.426], [2.392, 4.522, 10.062], [1.965, 1.564, 10.3], [6.676, 9.743, 8.04], [6.801, 7.912, 6.298], [5.627, 1.62, 7.717], [6.175, 0.134, 5.641], [5.55, 7.445, 16.247], [0.434, 5.36, 7.041], [0.163, 8.031, 6.348], [10.216, 8.465, 9.553], [0.483, 9.227, 10.694], [7.178, 5.914, 11.201], [10.02, 4.355, 14.93], [0.928, 6.899, 7.254], [2.892, 5.455, 8.831], [7.207, 5.324, 6.316], [6.444, 9.707, 11.244], [6.785, 2.432, 14.154], [2.779, 2.933, 9.856], [4.578, 4.955, 13.546], [10.491, 1.756, 18.565], [1.907, -0.841, 22.436], [10.652, 7.264, 24.446], [7.144, 5.495, 20.736], [5.359, 9.366, 16.956], [3.655, 0.576, 22.92], [1.981, 5.66, 18.975], [10.651, 8.378, 20.269], [7.156, -0.794, 24.391], [10.649, 0.34, 20.837], [10.653, 5.824, 22.923], [5.046, 5.456, 18.608], [2.116, 8.22, 18.661], [8.84, 4.427, 20.298], [5.403, 6.939, 22.633], [3.612, -0.145, 17.092], [1.888, 9.586, 20.259], [5.455, -0.406, 15.108], [5.404, 8.412, 24.021], [8.915, 4.41, 22.437], [3.654, -0.794, 24.392], [8.901, 6.936, 22.635], [0.647, 9.559, 15.783], [3.737, 0.336, 20.63], [5.704, 0.289, 18.629], [7.15, 7.265, 24.449], [5.404, 1.69, 22.629], [7.155, 4.455, 24.392], [5.404, 3.162, 24.02], [1.86, 4.29, 20.4], [10.081, 8.634, 17.454], [10.657, 4.455, 24.396], [3.654, 4.457, 24.394], [3.655, 7.266, 24.447], [8.915, -0.841, 22.437], [1.906, 4.409, 22.437], [10.656, -0.796, 24.394], [0.451, 6.969, 18.812], [3.495, 3.175, 20.007], [8.904, 1.687, 22.634], [3.759, 5.608, 20.833], [10.114, 4.383, 12.327], [2.603, 3.17, 13.668], [1.903, 6.937, 22.636], [9.289, 5.718, 18.745], [3.684, 6.922, 19.199], [3.652, 5.826, 22.922], [7.152, 5.826, 22.923], [1.904, 8.412, 24.022], [0.317, 0.865, 16.715], [3.598, 8.316, 20.718], [3.194, 2.855, 16.648], [5.409, -0.837, 22.436], [10.656, 2.015, 24.444], [8.904, 8.41, 24.022], [7.152, 2.016, 24.445], [1.907, 1.687, 22.632], [1.906, 3.161, 24.021], [9.038, -0.828, 20.369], [3.656, 2.015, 24.446], [5.163, 8.274, 18.761], [5.404, 4.273, 20.21], [7.153, 0.577, 22.921], [10.634, 5.63, 20.814], [7.706, 1.157, 14.37], [8.908, 3.161, 24.021], [5.251, 9.562, 20.324], [7.121, 0.145, 20.774], [7.154, 1.726, 19.165], [10.656, 0.574, 22.92], [5.405, 4.412, 22.435], [5.638, 2.956, 18.473], [5.859, 2.78, 15.416], [1.705, 0.706, 18.961], [0.368, 3.323, 17.283], [8.873, 0.594, 18.879], [5.964, 4.366, 11.836], [4.836, 4.43, 16.549], [7.109, 2.966, 20.666], [3.693, 1.521, 18.369], [3.221, 5.919, 16.522], [7.33, 9.526, 14.157], [8.11, 8.419, 19.107], [7.31, 7.334, 14.27], [0.586, 6.169, 16.675], [10.383, 0.067, 12.423], [8.557, 3.167, 18.524], [8.175, 7.059, 16.756], [3.926, 0.701, 13.482], [10.748, 3.138, 20.084], [9.19, 4.788, 16.851], [10.137, 2.19, 13.73], [5.789, 2.362, 12.842], [9.698, 9.386, 14.53], [1.237, 2.465, 15.406]]}, "run_times": ["melt and quench of 2 cells with the learned potential PET-MAD, 64 runs (167 atoms): 2,176 to 5,663 s each on 4 vCPUs (AMD EPYC, Intel Xeon).", "r²SCAN relaxation, 126 runs (167 atoms): 623 to 8,731 s each on 16 vCPUs (AMD EPYC, Intel Xeon).", "HSE06 single point, 4 runs (167 atoms): 1,169 to 1,828 s each on 16 vCPUs (AMD EPYC, Intel Xeon).", "r²SCAN relaxation, with no result as it passed its time limit: 21,604 s on 16 vCPUs (Intel Xeon)."]}